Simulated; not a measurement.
{"formula": "Hg2GeSiP4", "space_group": "I-4", "property": "large polarons", "method": {"name": "r²SCAN, by Fröhlich's model and Feynman's solution of it, from the band masses, the Born charges and the vibrations at Γ", "program": "dft", "known_error": "In our tests on six simple semiconductors and halides, the electrons' coupling lay within 20% of the value that follows from measurements in five (listed by Devreese, arXiv:cond-mat/0004497) and was half of it in CuCl (whose measured phonon we took from memory), and holes, edges of d or f bands and compounds of Pb, Bi or Po weren't tested."}, "notes": ["Spin–orbit coupling is left out. Where an edge is made of the levels of Hg, other than s levels, it can change that carrier's mass severalfold, and the other values change with the mass.", "Masses are in electron masses, at the polar phonons' energy from each band edge, and α is the Fröhlich coupling. The model leaves out short-range forces, which can trap a carrier whatever its α.", "Here k is in the reciprocal vectors of the cell that is given."], "caution": "Some of these results are doubtful; see the notes after them.", "structure": {"cell": {"a": 5.691, "c": 10.748}, "sites": [["Hg", "2a", 0, 0, 0], ["Hg", "2c", 0, 0.5, 0.25], ["Ge", "2b", 0, 0, 0.5], ["Si", "2d", 0, 0.5, 0.75], ["P", "8g", 0.2124, 0.2562, 0.628]], "relaxed_in": "r²SCAN", "starting_structure": "a calculated one from the Open Quantum Materials Database"}, "values": {"electron_frohlich_coupling": 0.144, "electron_polaron_binding_meV": 3.5, "electron_polaron_mass_m_e": 0.094, "hole_frohlich_coupling": 0.242, "hole_polaron_binding_meV": 6.0, "hole_polaron_mass_m_e": 0.25, "mean_longitudinal_polar_phonon_meV": 25}, "ground_state": {"method": "r²SCAN", "program": "dft", "energy_above_hull_meV_per_atom": 4, "magnetic_order": "none"}, "notes_on_the_results": {"notes": ["ε∞ is 13.07 and ε₀ is 17.4, and 1/ε∞ − 1/ε₀, as a mean over directions, is 0.0191. The longitudinal polar modes that screen most lie between 8 and 58 meV. One mean stands for them only roughly.", "Electrons, at Γ: the conductivity mass is 0.091, and α uses ⟨√m⟩² = 0.089. Summed over the polar modes, α is 0.14, and with a mean phonon of 25 meV the length √(ħ/2mω) is 41.8 Å. The polaron is bound by 3.5 meV, and its mass is 0.094. Another valley at the zone-boundary point k = (0.5, 0.5, 0), 0.08 eV further from the gap, is left out.", "Holes, at Γ: the conductivity mass is 0.24, and α uses ⟨√m⟩² = 0.25. Summed over the polar modes, α is 0.24, and with a mean phonon of 25 meV the length √(ħ/2mω) is 24.7 Å. The polaron is bound by 6.0 meV, and its mass is 0.25. With the band's anisotropy, the coupling adds to the polaron's mass, to first order, as α = 0.31 would in a round band. By direction and band, the masses run from about 0.082 to 0.47 or more, so one mass stands for them only roughly.", "Each band within 0.12 eV of an edge is calculated out to 0.4 Å⁻¹ from it, and interpolated smoothly between the calculated directions. The conductivity mass is from the carriers' mean squared speed in those bands, by Boltzmann's weights. Their kT is set to two fifths of the phonons' energy, so that a parabolic band's current would be carried at that energy.", "For the coupling and the range of masses, a band is taken as a parabola in each direction, which understates α and the polaron's mass where it flattens further out. Where it doesn't reach the phonons' energy, the parabola is fitted where it comes nearest to that, and is rough. In the coupling, a split-off band counts by its Boltzmann factor at 300 K, or is left out if it's over 0.04 eV away and flat in some direction. A polaron's mass is the conductivity mass times the factor that Feynman's whole solution gives for the ellipsoid that best fits its band.", "With so narrow a calculated gap, ε∞ and a light band's mass can be far off, and the polarons' values with them.", "The remaining notes are on the crystal's structure and ground state.", "Without spin–orbit coupling, a narrow gap in r²SCAN of a compound of Sb, Te, Hg or Tl can be too wide as well as too narrow."]}, "run_times": {"this_property": ["r²SCAN DFPT Γ-point phonons, permittivity and Born charges with their ground state (8 atoms, 128 k-points, 432-point k-mesh for the density and further k-points of its own for the field's response): 82 s on 16 vCPUs (AMD EPYC).", "r²SCAN single point with band energies, 4 runs (8 atoms, 128 k-points): from 7 s (bands at 5 k-points) to 11 s (bands at 49 k-points) on 4 vCPUs (AMD EPYC), summing to 33 s.", "Together these used 24 vCPU-minutes."]}}